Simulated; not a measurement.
{"formula": "Sr2PdZn3Sn4", "space_group": "P-4m2", "property": "Mössbauer parameters", "of": {"nucleus": "119Sn"}, "method": {"name": "r²SCAN", "program": "dft", "known_error": "In our tests its isomer shifts missed 27 measured ones by 0.12 mm/s on average, and its splittings were typically a quarter off, and too large for tin(II)."}, "notes": ["The parameters are for atoms at rest. Velocities are for the γ ray of 23.87 keV. The splitting has the sign of eQVzz, for the excited level's tabulated quadrupole moment Q of −132 mb (Stone, IAEA, INDC(NDS)-0833, 2021). A site's number counts its element's sites in the structure's order.", "The isomer shift is against CaSnO₃ or SnO₂, from the density at the nucleus by a straight line that is fitted to the measured shifts of 27 sites. How well it ranks similar crystals hasn't been tested.", "Spin–orbit coupling is left out, which can move the gradients at and beside Sn. In our tests it moved some heavy elements' by next to nothing, and Bi's in Bi₂Se₃ by over half.", "Where the asymmetry is near 1, the signs and Vzz's axis say little."], "structure": {"cell": {"a": 4.635, "c": 11.195}, "sites": [["Sr", "2g", 0, 0.5, 0.239], ["Pd", "1a", 0, 0, 0], ["Zn", "1b", 0.5, 0.5, 0], ["Zn", "2g", 0, 0.5, 0.6399], ["Sn", "1c", 0.5, 0.5, 0.5], ["Sn", "1d", 0, 0, 0.5], ["Sn", "2g", 0, 0.5, 0.8752]], "relaxed_in": "r²SCAN", "starting_structure": "a calculated one from the Alexandria database"}, "values": {"sites": {"Sn1": {"isomer_shift_mm_per_s": 2.3, "quadrupole_splitting_mm_per_s": 1.39, "Vzz_1e21_V_per_m2": -16.8, "asymmetry": 0, "Vzz_axis": "along c"}, "Sn2": {"isomer_shift_mm_per_s": 2.3, "quadrupole_splitting_mm_per_s": 1.25, "Vzz_1e21_V_per_m2": -15.1, "asymmetry": 0, "Vzz_axis": "along c"}, "Sn3": {"isomer_shift_mm_per_s": 1.78, "quadrupole_splitting_mm_per_s": -0.21, "Vzz_1e21_V_per_m2": 2.22, "asymmetry": 0.96, "Vzz_axis": "along c (towards a neighbouring Zn)"}}, "mean_isomer_shift_mm_per_s": 2.04}, "ground_state": {"method": "r²SCAN", "program": "dft", "energy_above_hull_meV_per_atom": 43, "magnetic_order": "none"}, "notes_on_the_results": {"notes": ["By Löwdin's projections, Sn1's valence shell holds 1.60 s and 3.10 p electrons, of which the p orbital along the axis of Vzz holds 1.24 electrons, and the two across it 0.93 each on average; Sn2's valence shell holds 1.60 s and 3.09 p electrons, of which the p orbital along the axis of Vzz holds 1.22 electrons, and the two across it 0.93 each on average; Sn3's valence shell holds 1.45 s and 3.36 p electrons, of which the p orbital along the axis of Vzz holds 1.12 electrons, and the two across it 1.12 each on average. These counts move charge from anions to cations, so they compare only between sites with like neighbours, and to about 0.03 electron. In our tests such counts followed large changes of a gradient, but not always those of about 10%. In a few test crystals an s electron was worth about +3.6 mm/s of shift, and a p electron −0.4."]}, "run_times": {"this_property": ["r²SCAN single point with electric field gradients (10 atoms, 1,620 k-points): 26 s on 16 vCPUs (AMD EPYC).", "r²SCAN single point with electric field gradients (10 atoms, 768 k-points): 55 s on 4 vCPUs (AMD EPYC).", "r²SCAN single point (10 atoms, 384 k-points): 39 s on 4 vCPUs (AMD EPYC).", "Together these used 13 vCPU-minutes."]}}